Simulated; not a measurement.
{"step": "RhCl(CO)2* + SiH3* → Rh(CO)2* + SiH3Cl*", "face": "Rh(100)", "about": "Part of a network of reactions for the thermal atomic layer deposition of Rh on itself. The slab was cut from the crystal at rev-vdW-DF2's lattice (a = 3.811 Å), and is 7.6 Å thick, with its lowest 60% of atoms held. In rev-vdW-DF2 its surface energy is 14% above that of the lowest face that was tried, (111). In rev-vdW-DF2's tests of this slab with Cl, CO and an adatom, a finer k-mesh than the energies' moved an energy of adsorption by up to 0.01 eV (0.6%), a wider cell (where the site was the same) by 0.007 eV (0.4%), and more held layers by 0.02 eV (1.1%), where the percentages are of those energies' mean size.", "method": "Plane-wave PAW DFT in our DFT code. rev-vdW-DF2 made the structures and vibrations, from starts that learned potentials proposed, and r²SCAN+rVV10, optB88-vdW and RPBE are single points on those structures. optB88-vdW is close kin to rev-vdW-DF2, so their agreement shows little, and RPBE has no dispersion, so it binds large fragments too weakly. A star marks what is adsorbed. Each fragment is alone in its cell on a clean face, where a film that grows is crowded and rough. Energies are electronic, with no zero-point energy unless they say so. The slab is Rh80, with its lowest 48 atoms held, in a cell of 1.16 nm² by 25 Å, with a dipole correction. Its k-mesh is 2×2 shifted for structures and 3×3 for energies, which are extrapolated from a Gaussian smearing of 0.2 eV. Each energy had a search for lower electronic states. rev-vdW-DF2's also tested for a magnet, and the other methods have spin only where it found one. Reactants and products are each at their lowest found, and apart, from runs that aren't among those timed here. For a metal complex that any cycle doses, a whole silane, H2, O2, O3 and N2O, that is only among the forms in which it lands from the gas.", "search": "The learned potential PET-MAD began 36 scans and 80 guesses with the bonds half made, and refined the lowest.", "known_errors": ["Against 9 binding energies of H, O and small molecules on Ru, Rh and Ir, derived from measurements, the mean absolute error was 0.33 eV (29% of the mean size) in rev-vdW-DF2, 0.49 (43%) in r²SCAN+rVV10, 0.33 (29%) in optB88-vdW and 0.29 (25%) in RPBE. In rev-vdW-DF2, all of them were too strong. RPBE's error is mostly that of NH₃ and two alkanes, which it binds too weakly or not at all. In rev-vdW-DF2, 7 differences between them of over 0.2 eV (0.61 on average) were 25% off, and 100% had the right sign. So rev-vdW-DF2 missed our pass mark (0.2 eV and 25%, with differences under 50% off and 85% right in sign). Trends between faces are barely tested. No measured case had a halogen, a precursor or a large ligand, or was on Mo or a compound.", "In all 26 whole reactions that were checked against tabulated enthalpies (of metal halides, carbonyls and RuO₄), all four methods put the way from the gaseous precursor to the film too far uphill, by a mean 1.6 to 1.9 eV a molecule (47% to 57% of the mean size). Their spread doesn't show this error, and how it's shared among the steps is unknown.", "A random 162 steps were searched again on PET-MAD alone, about three times as hard and from another seed. In rev-vdW-DF2 its top was over 0.1 eV lower (about 14% of a typical barrier) in 24, and that much higher in 11. Only 10 of the lower ones were converged saddles that lead to the products, and those were at most 0.5 eV lower.", "As a test of the program alone, VASP made r²SCAN+rVV10 single points on the same structures for 1099 steps of smaller fragments without spin. Its barriers differed from our DFT code's by a mean 0.004 eV (0.6% of their mean size), and by at most 0.03."], "outcome": "Its barrier is unknown, which doesn't show that the step is slow. The search with the potential found no path from these reactants to these products.", "notes": ["SiH3* has no energy, as it relaxed to SiH* + 2 H*.", "SiH3Cl* has no energy, as it relaxed to SiCl* + 3 H*."], "run_times": ["a search for a fragment's poses with the learned potential PET-MAD (86 atoms): 1,811 s on 16 vCPUs (Intel Xeon).", "a search for a step's saddles with the learned potential PET-MAD (90 atoms): 1,665 s on 16 vCPUs (Intel Xeon)."]}